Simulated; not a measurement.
{"formula": "Ti3Fe8In", "space_group": "R3m", "property": "magnetocrystalline anisotropy and orbital moments", "method": {"name": "r²SCAN with spin–orbit coupling, in the projected form, by second variation, summed by tetrahedra, without the spins' canting", "program": "dft", "known_error": "On 20 ferromagnetic metals in our tests, given their measured structures and orders, it had the measured easy direction for 16 and the anisotropy constant within a factor of two for 10, but another order can reverse its sign. r²SCAN has no unique form for spins that can tilt. On 60 random magnets with small cells, in the DFT code but with smearing, older PAW data and coarser k-meshes, the spin–orbit part in its multicollinear form, which we trust less, differed from the projected form's by a median of 21%, and had the other sign for 6."}, "notes": ["The anisotropy is for 0 K, and includes the dipolar energy. We haven't tested the orbital moments against measurements.", "The remaining notes are on the crystal's structure and ground state.", "r²SCAN puts the magnetic metals Cr, Fe and Co too low in energy beside many of their compounds, so one that has been made can seem unstable, most of all where that element is among its competing phases.", "r²SCAN can give a metal moments that are too large, or that the real one lacks, and can choose the wrong order."], "structure": {"cell": {"a": 4.86, "c": 23.892}, "sites": [["Ti", "3a", 0, 0, 0], ["Ti", "3a", 0, 0, 0.1251], ["Ti", "3a", 0, 0, 0.4999], ["Fe", "3a", 0, 0, 0.3123], ["Fe", "3a", 0, 0, 0.8118], ["Fe", "9b", 0.1661, 0.8339, 0.3966], ["Fe", "9b", 0.1677, 0.8323, 0.8941], ["In", "3a", 0, 0, 0.6248]], "relaxed_in": "r²SCAN", "starting_structure": "a guess, made by putting other elements into a structure that a learned potential had relaxed, and scaling its cell"}, "values": {"anisotropy_constant_MJ_per_m3": -0.16, "anisotropy_energy_meV_per_magnetic_atom": -0.018, "easy_plane_at_right_angles_to": "c", "direction_is_clear_of_the_k_point_error": true, "field_that_turns_it_out_of_the_plane_T": 0.38, "spin_magnetisation_T": 1.06, "orbital_moments_μB": {"spins along c": {"Ti1": -0.028, "Ti2": -0.017, "Ti3": -0.018, "Fe1": 0.046, "Fe2": 0.033, "Fe3": 0.044, "Fe4": 0.045, "In": 0.003}, "spins along a": {"Ti1": -0.029, "Ti2": -0.018, "Ti3": -0.019, "Fe1": 0.048, "Fe2": 0.041, "Fe3": 0.041, "Fe4": 0.043, "In": 0.004}}}, "ground_state": {"method": "r²SCAN", "program": "dft", "energy_above_hull_meV_per_atom": 9, "magnetic_order": "ferrimagnetic"}, "notes_on_the_results": {"notes": ["In the calculated order, spins are parallel out to 2.46 Å, and opposed in all of the Fe1–Ti1 pairs at 2.85 Å and in all of the Fe3–Ti1 pairs at 2.86 Å. That leaves out the Ti atoms with smaller moments. An element's sites are numbered as they come in the structure. The real crystal's pattern can be another.", "Spin–orbit coupling is added to the collinear state by second variation. In r²SCAN the spin moments within atomic spheres are Ti1 −1.28, Ti2 −1.12, Ti3 −1.08, Fe1 2.53, Fe2 2.57, Fe3 2.55, Fe4 2.53, In −0.08 μB. The magnetic atoms are taken to be those of Ti1, Fe1, Fe2, Fe3 and Fe4.", "The spins lie in the plane at right angles to c. Along c they cost 0.0181 meV per magnetic atom more, so K = −0.160 MJ/m³, to within about 0.045 from the k-points and how they are summed.", "In meV per magnetic atom, the energy along a less that along c is made of −0.0155 from spin–orbit coupling in second variation with smearing, −0.0029 from removing the smearing and +0.0003 from the dipolar fields between the atoms (without a sample's shape). Half the change in each element's spin–orbit energy is Ti −0.0018, Fe −0.0107, In −0.0025. That splits what two elements cause together equally between them, and would add up to the first part if second order were exact.", "Orbital moments are means over a site's atoms, projected on orthogonalised (Löwdin) atomic orbitals, in second variation, and positive where parallel to the atom's spin.", "As a magnet it has no easy axis, and so no magnetic hardness.", "The dipolar part is summed over the spin density of the run without spin–orbit coupling. It leaves out each atom's field on itself, taking an atom to be all the points that lie nearest to it. With touching spheres as the atoms, it would be +0.0004 meV per magnetic atom, in place of +0.0003.", "In its projected form, r²SCAN sees the spin density only along the direction that is being tested, so a tilt of the spins away from that direction has no exchange field. Symmetry lets the spins cant when they lie along some of these directions. The projected form leaves out the energy of that canting, which can exceed the whole anisotropy, and reverse its sign.", "The finest k-mesh has 2,048 points. The directions' energies are summed on it by tetrahedra, which have no smearing but converge more slowly with the k-mesh. The density, the spin and orbital moments and the elements' shares have a Gaussian smearing of 0.1 eV. The PAW data and the cutoff, of 561 eV, are the defaults of the DFT code."]}, "run_times": {"this_property": ["r²SCAN single point (12 atoms, 256 k-points, spin-polarised): 35 s on 4 vCPUs (Intel Xeon).", "NumPy and SciPy, dipolar sum over the spin density: 5 s on 4 vCPUs (Intel Xeon).", "r²SCAN single point with force-theorem magnetic anisotropy, continued from the converged state (12 atoms, 256 k-points, 2,048-point k-mesh for the non-self-consistent bands, spin-polarised): 6.6 min on 4 vCPUs (Intel Xeon).", "Together these used 29 vCPU-minutes."]}}